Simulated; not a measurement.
{"material": "amorphous Ta₀.₈Sc₀.₂O₂.₃ on 4H-SiC", "family": "amorphous insulators on GaN and silicon carbide", "design": {"channel": "4H-SiC", "host": "Ta", "guest": "Sc", "share": 0.2, "nitrogen": 0}, "what": "one periodic stack of amorphous Ta₀.₈Sc₀.₂O₂.₃ and 4H-SiC(0001), with two interfaces", "formula": "Sc6Ta24C120H24O81Si120", "method": "Quenched from the melt with the learned potential PET-MAD, and partly relaxed in r²SCAN with the channel's inner planes held. The barriers use this stack's line-up, HSE06 edges for the channel, and dielectric-dependent PBE0 edges for the vibrating glass. The channel is two mirrored halves, whose backs are capped with hydrogen and face each other across a gap.", "check_against_measurements": {"summary": "Barriers for holes were compared with 18 photoemission values from three groups, mostly of simple oxides on GaN. A change of insulator within one group's values was 0.63 eV off, against 1.03 eV for predicting no change, but among the metal oxides alone it was hardly better than predicting no change. Barriers for electrons failed the same check (1.6 eV off, no better than no change), and oxynitrides, the interface's own dipole and the other properties are unchecked.", "properties": {"barrier for holes": {"bar": "missed, with an error in a change of 0.63 eV, where 0.5 was allowed and predicting no change gives 1.03", "least_change_taken_as_resolved": "0.65 eV"}}, "failed": {"barrier for electrons": "an error in a change of 1.63 eV, against a bar of 0.50 and 1.60 for predicting no change"}}, "known_limit": "Against 12 measured cases on GaN and SiC, ten of this method's conduction edges were within about 0.8 eV, as often high as low. MgO's was about 3 eV too low, and that of an oxide of Al and Ti 1.5 eV too high. So a change in the barrier for electrons between insulators was no better than predicting none.", "caveats": ["By our own rule, a cell is partly crystallised if its cations' strongest Bragg peak is over half a perfect crystal's. Glassy ones have 0.15 to 0.4 of it, and some lie between.", "The hybrid's gaps of these glasses can miss those of real films by about 2 eV either way. Silica's is 9.9 eV against a measured 8.9 (Afanas'ev and Stesmans, 2000), and MgO's barriers on GaN are 2.3 eV for holes and 0.1 for electrons, against a measured 1.2 and 2.8 (Supardan and colleagues, 2019)."], "quench_ps": 13.8, "partly_crystallised": false, "strongest_bragg_peak_of_the_cations": 0.284, "barriers_ev": {"electrons": 0.297, "holes": 2.284}, "r2scan_gap_at_one_k_point_ev": 1.736, "largest_force_left_ev_angstrom": 0.105, "structure_from_learned_potential": {"lattice_angstrom": [[9.228, 5.328, 0.0], [-9.228, 5.328, 0.0], [0.0, 0.0, 45.957]], "sites_fractional": [["Si", 0.0002, 0.5018, 0.5964], ["Si", 0.1658, 0.834, 0.5965], ["Si", 0.9982, 0.9997, 0.5946], ["Si", 0.1663, 0.3273, 0.5979], ["Si", 0.3315, 0.6658, 0.5973], ["Si", 0.3321, 0.1649, 0.5967], ["Si", 0.5029, 0.5039, 0.5971], ["Si", 0.6638, 0.8397, 0.5997], ["Si", 0.4973, 0.0008, 0.5968], ["Si", 0.6678, 0.3388, 0.596], ["Si", 0.8338, 0.6703, 0.5968], ["Si", 0.8307, 0.1701, 0.5974], ["C", 0.1667, 0.6668, 0.5829], ["C", 0.3318, 0.0004, 0.5826], ["C", 0.1669, 0.1658, 0.582], ["C", 0.3321, 0.4981, 0.5843], ["C", 0.4969, 0.8326, 0.5833], ["C", 0.4988, 0.3344, 0.5834], ["C", 0.6673, 0.6722, 0.5837], ["C", 0.8313, 0.003, 0.5836], ["C", 0.6656, 0.1698, 0.5828], ["C", 0.8348, 0.5038, 0.5822], ["C", 0.9989, 0.8336, 0.5822], ["C", 0.0016, 0.3339, 0.5839], ["Si", 0.167, 0.6668, 0.5418], ["Si", 0.333, 0.0002, 0.5417], ["Si", 0.1669, 0.1667, 0.5414], ["Si", 0.3331, 0.4996, 0.5423], ["Si", 0.4994, 0.8329, 0.5422], ["Si", 0.4997, 0.3334, 0.5419], ["Si", 0.6668, 0.6683, 0.5423], ["Si", 0.8322, 0.0004, 0.5421], ["Si", 0.6666, 0.1673, 0.5418], ["Si", 0.8337, 0.5008, 0.5415], ["Si", 0.9996, 0.833, 0.5415], ["Si", 0.0004, 0.3332, 0.5422], ["C", 0.1667, 0.5, 0.5279], ["C", 0.3333, 0.8333, 0.5279], ["C", 0.1667, 1.0, 0.5279], ["C", 0.3333, 0.3333, 0.5279], ["C", 0.5, 0.6667, 0.5279], ["C", 0.5, 0.1667, 0.5279], ["C", 0.6667, 0.5, 0.5279], ["C", 0.8333, 0.8333, 0.5279], ["C", 0.6667, 1.0, 0.5279], ["C", 0.8333, 0.3333, 0.5279], ["C", 0.0, 0.6667, 0.5279], ["C", 0.0, 0.1667, 0.5279], ["Si", 0.1667, 0.5, 0.4867], ["Si", 0.3333, 0.8333, 0.4867], ["Si", 0.1667, 1.0, 0.4867], ["Si", 0.3333, 0.3333, 0.4867], ["Si", 0.5, 0.6667, 0.4867], ["Si", 0.5, 0.1667, 0.4867], ["Si", 0.6667, 0.5, 0.4867], ["Si", 0.8333, 0.8333, 0.4867], ["Si", 0.6667, 1.0, 0.4867], ["Si", 0.8333, 0.3333, 0.4867], ["Si", 0.0, 0.6667, 0.4867], ["Si", 0.0, 0.1667, 0.4867], ["C", 0.1667, 0.6667, 0.473], ["C", 0.3333, 0.0, 0.473], ["C", 0.1667, 0.1667, 0.473], ["C", 0.3333, 0.5, 0.473], ["C", 0.5, 0.8333, 0.473], ["C", 0.5, 0.3333, 0.473], ["C", 0.6667, 0.6667, 0.473], ["C", 0.8333, 0.0, 0.473], ["C", 0.6667, 0.1667, 0.473], ["C", 0.8333, 0.5, 0.473], ["C", 0.0, 0.8333, 0.473], ["C", 0.0, 0.3333, 0.473], ["Si", 0.1667, 0.6667, 0.4319], ["Si", 0.3333, 0.0, 0.4319], ["Si", 0.1667, 0.1667, 0.4319], ["Si", 0.3333, 0.5, 0.4319], ["Si", 0.5, 0.8333, 0.4319], ["Si", 0.5, 0.3333, 0.4319], ["Si", 0.6667, 0.6667, 0.4319], ["Si", 0.8333, 0.0, 0.4319], ["Si", 0.6667, 0.1667, 0.4319], ["Si", 0.8333, 0.5, 0.4319], ["Si", 0.0, 0.8333, 0.4319], ["Si", 0.0, 0.3333, 0.4319], ["C", 1.0, 0.5, 0.4184], ["C", 0.1667, 0.8333, 0.4184], ["C", 0.0, 0.0, 0.4184], ["C", 0.1667, 0.3333, 0.4184], ["C", 0.3333, 0.6667, 0.4184], ["C", 0.3333, 0.1667, 0.4184], ["C", 0.5, 0.5, 0.4184], ["C", 0.6667, 0.8333, 0.4184], ["C", 0.5, 1.0, 0.4184], ["C", 0.6667, 0.3333, 0.4184], ["C", 0.8333, 0.6667, 0.4184], ["C", 0.8333, 0.1667, 0.4184], ["Si", 1.0, 0.5, 0.3772], ["Si", 0.1667, 0.8333, 0.3772], ["Si", 0.0, 0.0, 0.3772], ["Si", 0.1667, 0.3333, 0.3772], ["Si", 0.3333, 0.6667, 0.3772], ["Si", 0.3333, 0.1667, 0.3772], ["Si", 0.5, 0.5, 0.3772], ["Si", 0.6667, 0.8333, 0.3772], ["Si", 0.5, 1.0, 0.3772], ["Si", 0.6667, 0.3333, 0.3772], ["Si", 0.8333, 0.6667, 0.3772], ["Si", 0.8333, 0.1667, 0.3772], ["C", 0.1667, 0.6667, 0.3634], ["C", 0.3333, 0.0, 0.3634], ["C", 0.1667, 0.1667, 0.3634], ["C", 0.3333, 0.5, 0.3634], ["C", 0.5, 0.8333, 0.3634], ["C", 0.5, 0.3333, 0.3634], ["C", 0.6667, 0.6667, 0.3634], ["C", 0.8333, 0.0, 0.3634], ["C", 0.6667, 0.1667, 0.3634], ["C", 0.8333, 0.5, 0.3634], ["C", 0.0, 0.8333, 0.3634], ["C", 0.0, 0.3333, 0.3634], ["H", 0.1667, 0.6667, 0.3401], ["H", 0.3333, 0.0, 0.3401], ["H", 0.1667, 0.1667, 0.3401], ["H", 0.3333, 0.5, 0.3401], ["H", 0.5, 0.8333, 0.3401], ["H", 0.5, 0.3333, 0.3401], ["H", 0.6667, 0.6667, 0.3401], ["H", 0.8333, 0.0, 0.3401], ["H", 0.6667, 0.1667, 0.3401], ["H", 0.8333, 0.5, 0.3401], ["H", 0.0, 0.8333, 0.3401], ["H", 0.0, 0.3333, 0.3401], ["Si", 0.0013, 0.5041, 0.0003], ["Si", 0.1675, 0.8327, 0.0003], ["Si", 0.0011, 0.0012, 0.0017], ["Si", 0.1672, 0.3351, 0.0006], ["Si", 0.34, 0.6714, 0.9986], ["Si", 0.3348, 0.1706, 0.9999], ["Si", 0.501, 0.5024, 0.9998], ["Si", 0.6706, 0.8361, 0.9984], ["Si", 0.5044, 0.0029, 0.0005], ["Si", 0.6681, 0.3363, 0.0013], ["Si", 0.8376, 0.6721, 0.9998], ["Si", 0.8309, 0.1671, 0.0008], ["C", 0.1709, 0.6677, 0.0135], ["C", 0.3351, 0.0027, 0.0124], ["C", 0.1684, 0.1693, 0.0139], ["C", 0.3346, 0.5019, 0.0134], ["C", 0.5049, 0.8365, 0.0132], ["C", 0.5012, 0.3363, 0.0136], ["C", 0.6682, 0.6688, 0.0126], ["C", 0.8332, 0.0014, 0.0138], ["C", 0.6675, 0.1701, 0.0149], ["C", 0.8342, 0.5036, 0.0136], ["C", 0.0024, 0.8349, 0.0146], ["C", 0.0002, 0.335, 0.0128], ["Si", 0.1677, 0.6668, 0.0546], ["Si", 0.3335, 0.0005, 0.0544], ["Si", 0.1672, 0.1672, 0.055], ["Si", 0.3336, 0.5006, 0.0546], ["Si", 0.5011, 0.8339, 0.0544], ["Si", 0.5001, 0.3339, 0.0549], ["Si", 0.6668, 0.6673, 0.0544], ["Si", 0.8325, 0.9998, 0.0548], ["Si", 0.6667, 0.1671, 0.0553], ["Si", 0.8335, 0.501, 0.0548], ["Si", 0.0003, 0.8332, 0.0551], ["Si", 0.0002, 0.3339, 0.0546], ["C", 0.1667, 0.5, 0.0684], ["C", 0.3333, 0.8333, 0.0684], ["C", 0.1667, 1.0, 0.0684], ["C", 0.3333, 0.3333, 0.0684], ["C", 0.5, 0.6667, 0.0684], ["C", 0.5, 0.1667, 0.0684], ["C", 0.6667, 0.5, 0.0684], ["C", 0.8333, 0.8333, 0.0684], ["C", 0.6667, 1.0, 0.0684], ["C", 0.8333, 0.3333, 0.0684], ["C", 0.0, 0.6667, 0.0684], ["C", 0.0, 0.1667, 0.0684], ["Si", 0.1667, 0.5, 0.1096], ["Si", 0.3333, 0.8333, 0.1096], ["Si", 0.1667, 1.0, 0.1096], ["Si", 0.3333, 0.3333, 0.1096], ["Si", 0.5, 0.6667, 0.1096], ["Si", 0.5, 0.1667, 0.1096], ["Si", 0.6667, 0.5, 0.1096], ["Si", 0.8333, 0.8333, 0.1096], ["Si", 0.6667, 1.0, 0.1096], ["Si", 0.8333, 0.3333, 0.1096], ["Si", 0.0, 0.6667, 0.1096], ["Si", 0.0, 0.1667, 0.1096], ["C", 0.1667, 0.6667, 0.1233], ["C", 0.3333, 0.0, 0.1233], ["C", 0.1667, 0.1667, 0.1233], ["C", 0.3333, 0.5, 0.1233], ["C", 0.5, 0.8333, 0.1233], ["C", 0.5, 0.3333, 0.1233], ["C", 0.6667, 0.6667, 0.1233], ["C", 0.8333, 0.0, 0.1233], ["C", 0.6667, 0.1667, 0.1233], ["C", 0.8333, 0.5, 0.1233], ["C", 0.0, 0.8333, 0.1233], ["C", 0.0, 0.3333, 0.1233], ["Si", 0.1667, 0.6667, 0.1644], ["Si", 0.3333, 0.0, 0.1644], ["Si", 0.1667, 0.1667, 0.1644], ["Si", 0.3333, 0.5, 0.1644], ["Si", 0.5, 0.8333, 0.1644], ["Si", 0.5, 0.3333, 0.1644], ["Si", 0.6667, 0.6667, 0.1644], ["Si", 0.8333, 0.0, 0.1644], ["Si", 0.6667, 0.1667, 0.1644], ["Si", 0.8333, 0.5, 0.1644], ["Si", 0.0, 0.8333, 0.1644], ["Si", 0.0, 0.3333, 0.1644], ["C", 1.0, 0.5, 0.1779], ["C", 0.1667, 0.8333, 0.1779], ["C", 0.0, 0.0, 0.1779], ["C", 0.1667, 0.3333, 0.1779], ["C", 0.3333, 0.6667, 0.1779], ["C", 0.3333, 0.1667, 0.1779], ["C", 0.5, 0.5, 0.1779], ["C", 0.6667, 0.8333, 0.1779], ["C", 0.5, 1.0, 0.1779], ["C", 0.6667, 0.3333, 0.1779], ["C", 0.8333, 0.6667, 0.1779], ["C", 0.8333, 0.1667, 0.1779], ["Si", 1.0, 0.5, 0.2191], ["Si", 0.1667, 0.8333, 0.2191], ["Si", 0.0, 0.0, 0.2191], ["Si", 0.1667, 0.3333, 0.2191], ["Si", 0.3333, 0.6667, 0.2191], ["Si", 0.3333, 0.1667, 0.2191], ["Si", 0.5, 0.5, 0.2191], ["Si", 0.6667, 0.8333, 0.2191], ["Si", 0.5, 1.0, 0.2191], ["Si", 0.6667, 0.3333, 0.2191], ["Si", 0.8333, 0.6667, 0.2191], ["Si", 0.8333, 0.1667, 0.2191], ["C", 0.1667, 0.6667, 0.2329], ["C", 0.3333, 0.0, 0.2329], ["C", 0.1667, 0.1667, 0.2329], ["C", 0.3333, 0.5, 0.2329], ["C", 0.5, 0.8333, 0.2329], ["C", 0.5, 0.3333, 0.2329], ["C", 0.6667, 0.6667, 0.2329], ["C", 0.8333, 0.0, 0.2329], ["C", 0.6667, 0.1667, 0.2329], ["C", 0.8333, 0.5, 0.2329], ["C", 0.0, 0.8333, 0.2329], ["C", 0.0, 0.3333, 0.2329], ["H", 0.1667, 0.6667, 0.2562], ["H", 0.3333, 0.0, 0.2562], ["H", 0.1667, 0.1667, 0.2562], ["H", 0.3333, 0.5, 0.2562], ["H", 0.5, 0.8333, 0.2562], ["H", 0.5, 0.3333, 0.2562], ["H", 0.6667, 0.6667, 0.2562], ["H", 0.8333, 0.0, 0.2562], ["H", 0.6667, 0.1667, 0.2562], ["H", 0.8333, 0.5, 0.2562], ["H", 0.0, 0.8333, 0.2562], ["H", 0.0, 0.3333, 0.2562], ["O", 0.9283, 0.7246, 0.8622], ["O", 0.1602, 0.3114, 0.8081], ["O", 0.3569, 0.5139, 0.9146], ["O", 0.561, 0.434, 0.8038], ["Ta", 0.5018, 0.9797, 0.8795], ["O", 0.3185, 0.9306, 0.8615], ["Ta", 0.0857, 0.0255, 0.7176], ["Ta", 0.5124, 0.8151, 0.784], ["O", 0.659, 0.8608, 0.6342], ["O", 0.9525, 0.3475, 0.6874], ["O", 0.7374, 0.3125, 0.794], ["Sc", 0.6014, 0.9762, 0.663], ["O", 0.9902, 0.4955, 0.6321], ["O", 0.1654, 0.2966, 0.6337], ["O", 0.5707, 0.4412, 0.9021], ["O", 0.7381, 0.9908, 0.6983], ["Ta", 0.8883, 0.1517, 0.8892], ["O", 0.1585, 0.6475, 0.9151], ["O", 0.5157, 0.0858, 0.9122], ["Ta", 0.4794, 0.1654, 0.6968], ["O", 0.5823, 0.7666, 0.7476], ["Ta", 0.7048, 0.206, 0.7593], ["O", 0.0752, 0.5426, 0.7991], ["O", 0.7197, 0.7274, 0.9099], ["O", 0.5242, 0.0169, 0.9651], ["O", 0.4307, 0.6087, 0.8005], ["Ta", 0.3267, 0.3428, 0.9416], ["O", 0.435, 0.7865, 0.8957], ["O", 0.1708, 0.6845, 0.6847], ["O", 0.5616, 0.2082, 0.7354], ["Ta", 0.664, 0.5261, 0.6604], ["O", 0.3663, 0.6814, 0.9638], ["O", 0.7552, 0.457, 0.8494], ["O", 0.4162, 0.861, 0.8152], ["Ta", 0.1301, 0.6302, 0.7624], ["O", 0.4964, 0.0049, 0.6314], ["O", 0.3275, 0.7683, 0.7631], ["O", 0.9842, 0.6635, 0.7515], ["O", 0.919, 0.0406, 0.9153], ["Sc", 0.9603, 0.6259, 0.8284], ["O", 0.4891, 0.7578, 0.6886], ["O", 0.8372, 0.5203, 0.6756], ["O", 0.9654, 0.996, 0.7915], ["O", 0.6879, 0.6696, 0.6878], ["O", 0.4398, 0.1272, 0.8029], ["Ta", 0.5965, 0.2891, 0.8251], ["Ta", 0.6875, 0.8149, 0.7126], ["O", 0.6973, 0.0094, 0.879], ["Ta", 0.7664, 0.5953, 0.8832], ["O", 0.1559, 0.8251, 0.6313], ["Ta", 0.3034, 0.6336, 0.6743], ["Ta", 0.6673, 0.1807, 0.9426], ["O", 0.4319, 0.981, 0.6897], ["O", 0.8808, 0.8768, 0.731], ["O", 0.1755, 0.3315, 0.964], ["O", 0.2814, 0.1415, 0.6945], ["Ta", 0.8716, 0.8619, 0.9363], ["O", 0.1352, 0.4855, 0.7414], ["Ta", 0.6276, 0.627, 0.8147], ["Sc", 0.233, 0.5118, 0.8194], ["O", 0.3375, 0.1976, 0.9642], ["Ta", 0.153, 0.1314, 0.6553], ["O", 0.8345, 0.6696, 0.6328], ["Ta", 0.4166, 0.3971, 0.8774], ["Sc", 0.0247, 0.7295, 0.6627], ["O", 0.8014, 0.2432, 0.9117], ["Ta", 0.2052, 0.5456, 0.8871], ["O", 0.4425, 0.2882, 0.8506], ["O", 0.0062, 0.0031, 0.6305], ["O", 0.6817, 0.3642, 0.6316], ["O", 0.3187, 0.1587, 0.6328], ["O", 0.137, 0.589, 0.8536], ["O", 0.6654, 0.3277, 0.9647], ["O", 0.8221, 0.1888, 0.6332], ["O", 0.0128, 0.8321, 0.9203], ["O", 0.8114, 0.1654, 0.9653], ["O", 0.1553, 0.8139, 0.9652], ["Ta", 0.8349, 0.3479, 0.6578], ["O", 0.5909, 0.1453, 0.8507], ["O", 0.539, 0.3628, 0.6815], ["O", 0.3148, 0.4881, 0.8588], ["O", 0.9593, 0.1286, 0.8524], ["O", 0.6832, 0.8302, 0.962], ["O", 0.8748, 0.2575, 0.7412], ["O", 0.0547, 0.1679, 0.6864], ["O", 0.9928, 0.5169, 0.965], ["Ta", 0.0675, 0.1212, 0.8202], ["O", 0.669, 0.8243, 0.8063], ["O", 0.9907, 0.9925, 0.9667], ["O", 0.6302, 0.0204, 0.7723], ["O", 0.1521, 0.9614, 0.7471], ["O", 0.6631, 0.2047, 0.678], ["O", 0.4885, 0.4946, 0.9634], ["O", 0.062, 0.3559, 0.8928], ["O", 0.3215, 0.6494, 0.6334], ["O", 0.1921, 0.0596, 0.8324], ["O", 0.0979, 0.191, 0.7387], ["Sc", 0.5011, 0.712, 0.9315], ["O", 0.859, 0.5481, 0.9123], ["O", 0.1221, 0.8111, 0.804], ["Ta", 0.0245, 0.6679, 0.9377], ["Ta", 0.2997, 0.9553, 0.8212], ["O", 0.2816, 0.2516, 0.9041], ["O", 0.8224, 0.6795, 0.8041], ["O", 0.2414, 0.4558, 0.6931], ["O", 0.5223, 0.5128, 0.6327], ["Sc", 0.9681, 0.8276, 0.7711], ["Ta", 0.0657, 0.3207, 0.7157], ["O", 0.0515, 0.9189, 0.6808], ["O", 0.6039, 0.5974, 0.8554], ["O", 0.8538, 0.6901, 0.964]]}, "structure_after_r2scan": {"lattice_angstrom": [[9.228, 5.328, 0.0], [-9.228, 5.328, 0.0], [0.0, 0.0, 45.957]], "sites_fractional": [["Si", 0.9991, 0.5, 0.5959], ["Si", 0.1648, 0.8322, 0.5961], ["Si", 0.997, 0.998, 0.5941], ["Si", 0.1648, 0.3255, 0.5975], ["Si", 0.3306, 0.6638, 0.5971], ["Si", 0.331, 0.1633, 0.5963], ["Si", 0.502, 0.502, 0.5966], ["Si", 0.6631, 0.8377, 0.5989], ["Si", 0.4966, 0.9992, 0.5964], ["Si", 0.6668, 0.3364, 0.5955], ["Si", 0.8327, 0.6682, 0.5963], ["Si", 0.8302, 0.1684, 0.5965], ["C", 0.166, 0.6653, 0.5829], ["C", 0.3311, 0.999, 0.5825], ["C", 0.1659, 0.1642, 0.5818], ["C", 0.3314, 0.4966, 0.5843], ["C", 0.4959, 0.8309, 0.5831], ["C", 0.4979, 0.3328, 0.5833], ["C", 0.6664, 0.6704, 0.5836], ["C", 0.8307, 0.0015, 0.5833], ["C", 0.6647, 0.1679, 0.5826], ["C", 0.8336, 0.5018, 0.5821], ["C", 0.998, 0.8321, 0.5821], ["C", 0.0008, 0.3326, 0.5836], ["Si", 0.1668, 0.6665, 0.5418], ["Si", 0.3328, 0.9998, 0.5416], ["Si", 0.1668, 0.1664, 0.5412], ["Si", 0.3329, 0.4992, 0.5422], ["Si", 0.4991, 0.8324, 0.5421], ["Si", 0.4995, 0.3329, 0.5418], ["Si", 0.6667, 0.6679, 0.5422], ["Si", 0.8322, 0.0001, 0.5419], ["Si", 0.6663, 0.1669, 0.5417], ["Si", 0.8335, 0.5005, 0.5414], ["Si", 0.9994, 0.8327, 0.5413], ["Si", 0.0003, 0.3329, 0.542], ["C", 0.1667, 0.5, 0.5279], ["C", 0.3333, 0.8333, 0.5279], ["C", 0.1667, 1.0, 0.5279], ["C", 0.3333, 0.3333, 0.5279], ["C", 0.5, 0.6667, 0.5279], ["C", 0.5, 0.1667, 0.5279], ["C", 0.6667, 0.5, 0.5279], ["C", 0.8333, 0.8333, 0.5279], ["C", 0.6667, 1.0, 0.5279], ["C", 0.8333, 0.3333, 0.5279], ["C", 0.0, 0.6667, 0.5279], ["C", 0.0, 0.1667, 0.5279], ["Si", 0.1667, 0.5, 0.4867], ["Si", 0.3333, 0.8333, 0.4867], ["Si", 0.1667, 1.0, 0.4867], ["Si", 0.3333, 0.3333, 0.4867], ["Si", 0.5, 0.6667, 0.4867], ["Si", 0.5, 0.1667, 0.4867], ["Si", 0.6667, 0.5, 0.4867], ["Si", 0.8333, 0.8333, 0.4867], ["Si", 0.6667, 1.0, 0.4867], ["Si", 0.8333, 0.3333, 0.4867], ["Si", 0.0, 0.6667, 0.4867], ["Si", 0.0, 0.1667, 0.4867], ["C", 0.1667, 0.6667, 0.473], ["C", 0.3333, 0.0, 0.473], ["C", 0.1667, 0.1667, 0.473], ["C", 0.3333, 0.5, 0.473], ["C", 0.5, 0.8333, 0.473], ["C", 0.5, 0.3333, 0.473], ["C", 0.6667, 0.6667, 0.473], ["C", 0.8333, 0.0, 0.473], ["C", 0.6667, 0.1667, 0.473], ["C", 0.8333, 0.5, 0.473], ["C", 0.0, 0.8333, 0.473], ["C", 0.0, 0.3333, 0.473], ["Si", 0.1667, 0.6667, 0.4319], ["Si", 0.3333, 0.0, 0.4319], ["Si", 0.1667, 0.1667, 0.4319], ["Si", 0.3333, 0.5, 0.4319], ["Si", 0.5, 0.8333, 0.4319], ["Si", 0.5, 0.3333, 0.4319], ["Si", 0.6667, 0.6667, 0.4319], ["Si", 0.8333, 0.0, 0.4319], ["Si", 0.6667, 0.1667, 0.4319], ["Si", 0.8333, 0.5, 0.4319], ["Si", 0.0, 0.8333, 0.4319], ["Si", 0.0, 0.3333, 0.4319], ["C", 1.0, 0.5, 0.4184], ["C", 0.1667, 0.8333, 0.4184], ["C", 0.0, 0.0, 0.4184], ["C", 0.1667, 0.3333, 0.4184], ["C", 0.3333, 0.6667, 0.4184], ["C", 0.3333, 0.1667, 0.4184], ["C", 0.5, 0.5, 0.4184], ["C", 0.6667, 0.8333, 0.4184], ["C", 0.5, 1.0, 0.4184], ["C", 0.6667, 0.3333, 0.4184], ["C", 0.8333, 0.6667, 0.4184], ["C", 0.8333, 0.1667, 0.4184], ["Si", 1.0, 0.5, 0.3772], ["Si", 0.1667, 0.8333, 0.3772], ["Si", 0.0, 0.0, 0.3772], ["Si", 0.1667, 0.3333, 0.3772], ["Si", 0.3333, 0.6667, 0.3772], ["Si", 0.3333, 0.1667, 0.3772], ["Si", 0.5, 0.5, 0.3772], ["Si", 0.6667, 0.8333, 0.3772], ["Si", 0.5, 1.0, 0.3772], ["Si", 0.6667, 0.3333, 0.3772], ["Si", 0.8333, 0.6667, 0.3772], ["Si", 0.8333, 0.1667, 0.3772], ["C", 0.1667, 0.6667, 0.3634], ["C", 0.3333, 0.0, 0.3634], ["C", 0.1667, 0.1667, 0.3634], ["C", 0.3333, 0.5, 0.3634], ["C", 0.5, 0.8333, 0.3634], ["C", 0.5, 0.3333, 0.3634], ["C", 0.6667, 0.6667, 0.3634], ["C", 0.8333, 0.0, 0.3634], ["C", 0.6667, 0.1667, 0.3634], ["C", 0.8333, 0.5, 0.3634], ["C", 0.0, 0.8333, 0.3634], ["C", 0.0, 0.3333, 0.3634], ["H", 0.1667, 0.6667, 0.3401], ["H", 0.3333, 0.0, 0.3401], ["H", 0.1667, 0.1667, 0.3401], ["H", 0.3333, 0.5, 0.3401], ["H", 0.5, 0.8333, 0.3401], ["H", 0.5, 0.3333, 0.3401], ["H", 0.6667, 0.6667, 0.3401], ["H", 0.8333, 0.0, 0.3401], ["H", 0.6667, 0.1667, 0.3401], ["H", 0.8333, 0.5, 0.3401], ["H", 0.0, 0.8333, 0.3401], ["H", 0.0, 0.3333, 0.3401], ["Si", 0.0011, 0.5022, 0.0002], ["Si", 0.1673, 0.8309, 0.0], ["Si", 0.001, 0.9994, 0.0015], ["Si", 0.1666, 0.3329, 0.0006], ["Si", 0.3391, 0.669, 0.9985], ["Si", 0.3343, 0.1682, 0.0002], ["Si", 0.5002, 0.5, 0.9997], ["Si", 0.6703, 0.834, 0.9982], ["Si", 0.5037, 0.0006, 0.0004], ["Si", 0.6675, 0.334, 0.0008], ["Si", 0.8373, 0.6699, 0.9996], ["Si", 0.8311, 0.1653, 0.0006], ["C", 0.1705, 0.6662, 0.0134], ["C", 0.3347, 0.0005, 0.0124], ["C", 0.1678, 0.1672, 0.0139], ["C", 0.334, 0.5, 0.0133], ["C", 0.5043, 0.8345, 0.013], ["C", 0.5013, 0.3345, 0.0134], ["C", 0.6678, 0.6667, 0.0124], ["C", 0.8333, 0.9999, 0.0135], ["C", 0.6673, 0.1683, 0.0147], ["C", 0.8337, 0.5015, 0.0134], ["C", 0.0024, 0.8335, 0.0144], ["C", 1.0, 0.3334, 0.0127], ["Si", 0.1676, 0.6664, 0.0545], ["Si", 0.3333, 1.0, 0.0544], ["Si", 0.1669, 0.1667, 0.055], ["Si", 0.3334, 0.5002, 0.0545], ["Si", 0.5011, 0.8334, 0.0543], ["Si", 0.5002, 0.3336, 0.0548], ["Si", 0.6667, 0.6667, 0.0543], ["Si", 0.8324, 0.9995, 0.0547], ["Si", 0.6667, 0.1668, 0.0552], ["Si", 0.8332, 0.5005, 0.0547], ["Si", 0.0003, 0.8329, 0.055], ["Si", 0.0, 0.3334, 0.0546], ["C", 0.1667, 0.5, 0.0684], ["C", 0.3333, 0.8333, 0.0684], ["C", 0.1667, 1.0, 0.0684], ["C", 0.3333, 0.3333, 0.0684], ["C", 0.5, 0.6667, 0.0684], ["C", 0.5, 0.1667, 0.0684], ["C", 0.6667, 0.5, 0.0684], ["C", 0.8333, 0.8333, 0.0684], ["C", 0.6667, 1.0, 0.0684], ["C", 0.8333, 0.3333, 0.0684], ["C", 0.0, 0.6667, 0.0684], ["C", 0.0, 0.1667, 0.0684], ["Si", 0.1667, 0.5, 0.1096], ["Si", 0.3333, 0.8333, 0.1096], ["Si", 0.1667, 1.0, 0.1096], ["Si", 0.3333, 0.3333, 0.1096], ["Si", 0.5, 0.6667, 0.1096], ["Si", 0.5, 0.1667, 0.1096], ["Si", 0.6667, 0.5, 0.1096], ["Si", 0.8333, 0.8333, 0.1096], ["Si", 0.6667, 1.0, 0.1096], ["Si", 0.8333, 0.3333, 0.1096], ["Si", 0.0, 0.6667, 0.1096], ["Si", 0.0, 0.1667, 0.1096], ["C", 0.1667, 0.6667, 0.1233], ["C", 0.3333, 0.0, 0.1233], ["C", 0.1667, 0.1667, 0.1233], ["C", 0.3333, 0.5, 0.1233], ["C", 0.5, 0.8333, 0.1233], ["C", 0.5, 0.3333, 0.1233], ["C", 0.6667, 0.6667, 0.1233], ["C", 0.8333, 0.0, 0.1233], ["C", 0.6667, 0.1667, 0.1233], ["C", 0.8333, 0.5, 0.1233], ["C", 0.0, 0.8333, 0.1233], ["C", 0.0, 0.3333, 0.1233], ["Si", 0.1667, 0.6667, 0.1644], ["Si", 0.3333, 0.0, 0.1644], ["Si", 0.1667, 0.1667, 0.1644], ["Si", 0.3333, 0.5, 0.1644], ["Si", 0.5, 0.8333, 0.1644], ["Si", 0.5, 0.3333, 0.1644], ["Si", 0.6667, 0.6667, 0.1644], ["Si", 0.8333, 0.0, 0.1644], ["Si", 0.6667, 0.1667, 0.1644], ["Si", 0.8333, 0.5, 0.1644], ["Si", 0.0, 0.8333, 0.1644], ["Si", 0.0, 0.3333, 0.1644], ["C", 1.0, 0.5, 0.1779], ["C", 0.1667, 0.8333, 0.1779], ["C", 0.0, 0.0, 0.1779], ["C", 0.1667, 0.3333, 0.1779], ["C", 0.3333, 0.6667, 0.1779], ["C", 0.3333, 0.1667, 0.1779], ["C", 0.5, 0.5, 0.1779], ["C", 0.6667, 0.8333, 0.1779], ["C", 0.5, 1.0, 0.1779], ["C", 0.6667, 0.3333, 0.1779], ["C", 0.8333, 0.6667, 0.1779], ["C", 0.8333, 0.1667, 0.1779], ["Si", 1.0, 0.5, 0.2191], ["Si", 0.1667, 0.8333, 0.2191], ["Si", 0.0, 0.0, 0.2191], ["Si", 0.1667, 0.3333, 0.2191], ["Si", 0.3333, 0.6667, 0.2191], ["Si", 0.3333, 0.1667, 0.2191], ["Si", 0.5, 0.5, 0.2191], ["Si", 0.6667, 0.8333, 0.2191], ["Si", 0.5, 1.0, 0.2191], ["Si", 0.6667, 0.3333, 0.2191], ["Si", 0.8333, 0.6667, 0.2191], ["Si", 0.8333, 0.1667, 0.2191], ["C", 0.1667, 0.6667, 0.2329], ["C", 0.3333, 0.0, 0.2329], ["C", 0.1667, 0.1667, 0.2329], ["C", 0.3333, 0.5, 0.2329], ["C", 0.5, 0.8333, 0.2329], ["C", 0.5, 0.3333, 0.2329], ["C", 0.6667, 0.6667, 0.2329], ["C", 0.8333, 0.0, 0.2329], ["C", 0.6667, 0.1667, 0.2329], ["C", 0.8333, 0.5, 0.2329], ["C", 0.0, 0.8333, 0.2329], ["C", 0.0, 0.3333, 0.2329], ["H", 0.1667, 0.6667, 0.2562], ["H", 0.3333, 0.0, 0.2562], ["H", 0.1667, 0.1667, 0.2562], ["H", 0.3333, 0.5, 0.2562], ["H", 0.5, 0.8333, 0.2562], ["H", 0.5, 0.3333, 0.2562], ["H", 0.6667, 0.6667, 0.2562], ["H", 0.8333, 0.0, 0.2562], ["H", 0.6667, 0.1667, 0.2562], ["H", 0.8333, 0.5, 0.2562], ["H", 0.0, 0.8333, 0.2562], ["H", 0.0, 0.3333, 0.2562], ["O", 0.9236, 0.7121, 0.8612], ["O", 0.1644, 0.2948, 0.8078], ["O", 0.3586, 0.5046, 0.9144], ["O", 0.5553, 0.418, 0.8043], ["Ta", 0.501, 0.9665, 0.8797], ["O", 0.3164, 0.9151, 0.8619], ["Ta", 0.089, 0.0225, 0.7173], ["Ta", 0.5105, 0.8014, 0.783], ["O", 0.6582, 0.8578, 0.6336], ["O", 0.9523, 0.3386, 0.6869], ["O", 0.733, 0.2996, 0.7947], ["Sc", 0.6039, 0.9735, 0.6617], ["O", 0.9888, 0.4925, 0.6318], ["O", 0.1617, 0.2921, 0.6333], ["O", 0.5725, 0.4294, 0.9012], ["O", 0.7399, 0.9835, 0.6972], ["Ta", 0.8884, 0.1473, 0.8894], ["O", 0.1553, 0.6424, 0.9143], ["O", 0.5155, 0.0733, 0.9121], ["Ta", 0.4812, 0.1591, 0.697], ["O", 0.5804, 0.7556, 0.747], ["Ta", 0.7028, 0.1938, 0.7598], ["O", 0.0659, 0.5196, 0.7995], ["O", 0.7202, 0.7198, 0.9099], ["O", 0.5228, 0.0122, 0.9649], ["O", 0.4283, 0.5929, 0.8], ["Ta", 0.3232, 0.3353, 0.9421], ["O", 0.4303, 0.7681, 0.8949], ["O", 0.1699, 0.6809, 0.684], ["O", 0.5625, 0.1986, 0.7357], ["Ta", 0.6619, 0.5182, 0.6597], ["O", 0.3633, 0.676, 0.9635], ["O", 0.752, 0.4442, 0.8495], ["O", 0.416, 0.8488, 0.815], ["Ta", 0.1234, 0.6224, 0.7642], ["O", 0.4962, 0.0031, 0.6311], ["O", 0.3252, 0.7513, 0.7633], ["O", 0.9772, 0.6514, 0.7518], ["O", 0.9185, 0.034, 0.915], ["Sc", 0.9503, 0.6082, 0.8278], ["O", 0.4889, 0.7532, 0.6883], ["O", 0.8361, 0.514, 0.6752], ["O", 0.9594, 0.9833, 0.7921], ["O", 0.6881, 0.6646, 0.6868], ["O", 0.4351, 0.1125, 0.8034], ["Ta", 0.5927, 0.2754, 0.8254], ["Ta", 0.6849, 0.8071, 0.7115], ["O", 0.6964, 0.9972, 0.8801], ["Ta", 0.7651, 0.5885, 0.8839], ["O", 0.1543, 0.8246, 0.631], ["Ta", 0.3025, 0.6297, 0.6741], ["Ta", 0.6667, 0.176, 0.9427], ["O", 0.4305, 0.9753, 0.6891], ["O", 0.8794, 0.8696, 0.7302], ["O", 0.173, 0.3275, 0.964], ["O", 0.2832, 0.135, 0.6964], ["Ta", 0.8729, 0.8577, 0.9366], ["O", 0.1261, 0.4808, 0.7415], ["Ta", 0.6229, 0.6121, 0.8148], ["Sc", 0.2298, 0.4942, 0.819], ["O", 0.3369, 0.1919, 0.9643], ["Ta", 0.1493, 0.1257, 0.6545], ["O", 0.833, 0.6652, 0.6324], ["Ta", 0.414, 0.3846, 0.8776], ["Sc", 0.0233, 0.7248, 0.6619], ["O", 0.7972, 0.2371, 0.911], ["Ta", 0.2093, 0.5423, 0.887], ["O", 0.4358, 0.2734, 0.8508], ["O", 0.0024, 0.9999, 0.6301], ["O", 0.6812, 0.3599, 0.6314], ["O", 0.316, 0.156, 0.6326], ["O", 0.1403, 0.5791, 0.8532], ["O", 0.6635, 0.3241, 0.9643], ["O", 0.8215, 0.1861, 0.6325], ["O", 0.012, 0.8275, 0.9197], ["O", 0.8121, 0.1626, 0.9649], ["O", 0.1566, 0.8121, 0.9648], ["Ta", 0.8354, 0.3435, 0.6573], ["O", 0.5877, 0.1308, 0.8508], ["O", 0.5366, 0.3547, 0.6808], ["O", 0.3137, 0.4762, 0.8587], ["O", 0.9579, 0.1238, 0.8525], ["O", 0.6831, 0.8274, 0.9617], ["O", 0.8708, 0.2455, 0.741], ["O", 0.058, 0.1652, 0.6865], ["O", 0.9939, 0.5127, 0.9648], ["Ta", 0.0642, 0.1063, 0.8208], ["O", 0.6666, 0.8083, 0.8056], ["O", 0.9923, 0.9901, 0.9665], ["O", 0.6263, 0.0057, 0.772], ["O", 0.1457, 0.9504, 0.7474], ["O", 0.6627, 0.1995, 0.6775], ["O", 0.487, 0.4912, 0.9631], ["O", 0.0637, 0.3512, 0.8931], ["O", 0.3204, 0.6456, 0.6333], ["O", 0.1843, 0.0379, 0.8323], ["O", 0.0968, 0.185, 0.7387], ["Sc", 0.5, 0.7024, 0.9322], ["O", 0.859, 0.5422, 0.9127], ["O", 0.1249, 0.7911, 0.8027], ["Ta", 0.0256, 0.6639, 0.9379], ["Ta", 0.2972, 0.9381, 0.8216], ["O", 0.2802, 0.2423, 0.9049], ["O", 0.8173, 0.6637, 0.8032], ["O", 0.2406, 0.4523, 0.6936], ["O", 0.5216, 0.5081, 0.6323], ["Sc", 0.9578, 0.8176, 0.769], ["Ta", 0.0654, 0.3165, 0.7157], ["O", 0.0523, 0.9182, 0.68], ["O", 0.6023, 0.5868, 0.8555], ["O", 0.8535, 0.6864, 0.9637]]}, "definitions": "The barrier for holes is the channel's valence edge less the insulator's, and that for electrons is the insulator's conduction edge less the channel's. By our own rule, the glass's valence edge passes over one filled level for every 20 anions, which in oxides usually puts it 0.2 to 0.7 eV under the highest, and with nitrogen can put it further. Its conduction edge passes over up to as many empty levels that are spread over fewer than ten atoms.", "run_times": ["r²SCAN and HSE06 on the channel's crystal (8 atoms): 8 s on 16 vCPUs (Intel Xeon).", "melt, quench and vibrations of the glass with PET-MAD, 6 runs (99 atoms): 1,970 to 3,091 s each on 4 vCPUs (AMD EPYC).", "r²SCAN relaxation of the glass in the DFT code, 6 runs (99 atoms): 125 to 1,124 s each on 16 vCPUs (AMD EPYC, Intel Xeon).", "levels of the glass in the DFT code, once with HSE06 and twice with dielectric-dependent PBE0, 6 runs (99 atoms): 198 to 1,037 s each on 16 vCPUs (AMD EPYC, Intel Xeon).", "melt and quench of the insulator on the channel with PET-MAD, 10 runs (279 atoms): 1,355 to 2,240 s each on 16 vCPUs (AMD EPYC).", "r²SCAN relaxation of the stack in the DFT code, 10 runs (375 atoms): 198 to 651 s each on 16 vCPUs (AMD EPYC, Intel Xeon)."]}